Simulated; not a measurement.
{"formula": "ScRhTe", "space_group": "F-43m", "property": "band gap under pressure", "method": {"name": "r²SCAN, from cells of slightly less and more volume with the shape and atoms relaxed, at 0 K", "program": "dft", "known_error": "In our tests of r²SCAN on nine mostly stiff crystals without moments, the gap's dE/d ln V was on average 1.0 eV from the measured one and its dE/dP 7 meV per GPa, though a soft crystal's error per GPa can be many times that."}, "notes": ["The slopes leave out spin–orbit coupling, which can change them."], "caution": "Some of these results are doubtful; see the notes after them.", "structure": {"cell": {"a": 6.276}, "sites": [["Sc", "4a", 0, 0, 0], ["Rh", "4c", 0.25, 0.25, 0.25], ["Te", "4b", 0.5, 0.5, 0.5]], "relaxed_in": "r²SCAN", "starting_structure": "a calculated one from the Materials Project"}, "values": {"gap_slope_with_pressure_meV_per_GPa": null, "gap_slope_with_log_volume_eV": null, "least_direct_gap_slope_with_log_volume_eV": -6.98, "hydrostatic_bulk_modulus_GPa": 121}, "ground_state": {"method": "r²SCAN", "program": "dft", "energy_above_hull_meV_per_atom": 0, "band_gap_eV": 0.84, "band_gap_with_spin_orbit_eV": 0.77, "magnetic_order": "none"}, "notes_on_the_results": {"notes": ["With 2% less and more volume (steps of 0.02 in ln V), and the shape and atoms relaxed, the pressure changes by +2.52 and −2.30 GPa, which is a bulk modulus of 121 GPa.", "The r²SCAN gap changes by +59 meV when squeezed and by −137 meV when stretched. Those make no single slope, as the bottom of the conduction bands moves to another k-point when squeezed. The squeezed side alone gives a dE/d ln V of −2.94 eV and the stretched side −6.84, and neither counts as a result.", "The least direct gap changes by +142 meV when squeezed and by −137 meV when stretched, so its dE/d ln V is −6.98 eV and its dE/dP is 57.9 meV per GPa.", "The remaining notes are on the crystal's structure and ground state.", "Without spin–orbit coupling, a narrow gap in r²SCAN of a compound of Sb, Te, Hg or Tl can be too wide as well as too narrow."]}, "run_times": {"this_property": ["r²SCAN relaxation in a fixed cell, 3 runs (3 atoms, 9×9×9 k-mesh, 1 step): 8 s each on 4 vCPUs (AMD EPYC), summing to 24 s.", "r²SCAN single point with band energies, 3 runs (3 atoms, 7×7×7 k-mesh): from 6 s (bands at 33 k-points) to 6 s (bands at 32 k-points) on 4 vCPUs (AMD EPYC), summing to 18 s.", "Together these used 2.8 vCPU-minutes."]}}